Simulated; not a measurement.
{"formula": "Cs3Pr3NpS8", "space_group": "R-3m", "property": "Bader charges", "method": {"name": "r²SCAN+rVV10, with Bader's analysis of the density", "program": "Our DFT code (and our DFT code for the ground state's spin–orbit coupling)", "known_error": "In our tests on ten compounds of lanthanides with 4f in the core, our DFT code's charge on the lanthanide was 0.03 to 0.08 e higher than VASP's, and no other element's differed by more."}, "notes": ["Sites are numbered by element in the order of the structure's list, and are given only where an element's atoms differ by 0.05 e or more.", "A Bader charge is not an oxidation state: in a salt it's usually smaller, and in an alloy it also counts how the atoms share the space.", "Our own script averages the atoms' charges, and gives any maximum of the density on a bond between two like atoms of a non-metal or metalloid to those atoms.", "The values leave out spin–orbit coupling.", "The remaining notes are on the crystal's structure and ground state.", "Pr is calculated as trivalent, with its 4f electrons held in the core, so their moment and levels are left out. Its PAW file is pslibrary's, regenerated with an added f projector that was set by agreement with VASP.", "A partly filled 5f shell has several states in r²SCAN, and a calculation can end in one that is up to 0.1 eV per atom above the lowest, with another gap and another ranking of the magnetic orders.", "The ground state's moments on neptunium are the spins alone, without the orbital moments that spin–orbit coupling brings. The real moments on neptunium, and their order, may be quite different, or they may vanish.", "r²SCAN puts the filled 5f levels of neptunium too high and the empty ones too low, so the real gap may be much wider than r²SCAN's.", "With spin–orbit coupling a gap in r²SCAN+rVV10 is usually too narrow, so it needn't be nearer the real one than the gap without.", "r²SCAN+rVV10 can choose the wrong magnetic order, or give one to a crystal that really has none."], "caution": "The crystal's structure or ground state is in some doubt; see the notes after the results.", "structure": {"cell": {"a": 8.36, "c": 24.471}, "sites": [["Cs", "9d", 0.5, 0, 0.5], ["Pr", "9e", 0.5, 0, 0], ["Np", "3a", 0, 0, 0], ["S", "6c", 0, 0, 0.2705], ["S", "18h", 0.1582, 0.8418, 0.0603]], "relaxed_in": "r²SCAN+rVV10", "starting_structure": "a calculated one from the Alexandria database"}, "values": {"mean_charges_e": {"Cs": 0.81, "Pr": 1.97, "Np": 2.05, "S": -1.3}, "charges_of_unlike_sites_e": {"S1": -1.37, "S2": -1.28}, "mean_basin_volumes_Å3": {"Cs": 37.5, "Pr": 20.2, "Np": 19.3, "S": 34.5}}, "ground_state": {"method": "r²SCAN+rVV10", "program": "Our DFT code, and our DFT code for spin–orbit coupling", "energy_above_hull_meV_per_atom": 10, "magnetic_order_without_4f_moments": "antiferromagnetic", "kind_of_order_is_decided_in_this_method": false}, "notes_on_the_results": {"notes": ["The basins leave out 5% of the cell, where the density is under 0.001 electrons per bohr³.", "The remaining notes are on the crystal's structure and ground state.", "The magnetic order is undecided, since the states that were compared may fill their orbitals differently.", "The earlier builds can't add it with PAW files that hold 4f electrons in the core. The runs started from the ground state's moments, but not from its filling of the f orbitals, and may have ended in another. The two runs' gaps are 1.38 eV with the coupling and 1.54 eV without it, and the gap that is given adds that change to the ground state's own. The run with the coupling was started afresh, and also from the state without it. The starts ended within 0.1 meV per atom of each other, and the first is given."]}, "run_times": {"this_property": ["Our DFT code, r²SCAN+rVV10 single point with Bader charges (30 atoms, 50 k-points, spin-polarised): 2.9 min on 16 vCPUs (Intel Xeon)."]}}